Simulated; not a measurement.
{"formula": "V4W4Mo", "space_group": "I4/mmm", "property": "electric field gradients and quadrupole couplings", "method": {"name": "r²SCAN", "program": "dft", "known_error": "In our tests on 74 crystals, 83 quadrupole couplings of various elements lay typically 10% from the measured ones, and within 25% four times in five, though small ones can be far off."}, "notes": ["The gradients are for atoms at rest. Vzz is the tensor's principal value of largest size. A coupling is the size of eQVzz/h, for the isotope's tabulated quadrupole moment Q (Stone, IAEA, INDC(NDS)-0833, 2021).", "Spin–orbit coupling is left out, which can move the gradients at and beside W. In our tests it moved some heavy elements' by next to nothing, and Bi's in Bi₂Se₃ by over half.", "We haven't compared a gradient at W with measurement, so the known error doesn't cover it."], "caution": "Some of these results are doubtful; see the notes after them.", "values": {"sites": {"V": {"Vzz_1e21_V_per_m2": -0.23, "asymmetry": 1.0, "isotope": "51V", "quadrupole_coupling_size_MHz": 0.294, "highest_NQR_line_MHz": 0.056}, "W": {"Vzz_1e21_V_per_m2": -3.4, "asymmetry": 0.46}, "Mo": {"Vzz_1e21_V_per_m2": 1.57, "asymmetry": 0.0, "isotope": "95Mo", "quadrupole_coupling_size_MHz": 0.837, "highest_NQR_line_MHz": 0.251}}}, "structure": {"cell": {"a": 9.238, "c": 3.103}, "sites": [["V", "8i", 0.3378, 0, 0], ["W", "8h", 0.3321, 0.3321, 0], ["Mo", "2a", 0, 0, 0]], "relaxed_in": "r²SCAN", "starting_structure": "a calculated one from the Alexandria database"}, "ground_state": {"method": "r²SCAN", "program": "dft", "energy_above_hull_meV_per_atom": 42, "magnetic_order": "none"}, "notes_on_the_results": {"notes": ["At V, a coarser mesh of k-points changes the gradient by 5%.", "By Löwdin's projections, V's d orbitals hold 3.96 electrons, and dxy + dx²−y² − (dxz + dyz)/2 − dz² is −0.01, with z along the axis of Vzz. These counts move charge from anions to cations, so they compare only between sites with like neighbours, and to about 0.03 electron. A positive imbalance makes Vzz more positive, but uneven p orbitals, which aren't counted, often outweigh it.", "At W and Mo, a coarser mesh of k-points may change the gradient by up to a quarter, or by 0.04 × 10²¹ V/m² where it is small.", "Where the asymmetry is near 1, Vzz's sign and axis say little."]}, "run_times": {"this_property": ["r²SCAN single point with electric field gradients (9 atoms, 3,000 k-points): 20 s on 16 vCPUs (AMD EPYC).", "r²SCAN single point with electric field gradients (9 atoms, 1,440 k-points): 23 s on 4 vCPUs (AMD EPYC).", "r²SCAN single point (9 atoms, 648 k-points): 22 s on 4 vCPUs (AMD EPYC).", "Together these used 8.3 vCPU-minutes."]}}